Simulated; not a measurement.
{"formula": "TlGa2NpBr6", "space_group": "P2_1/c", "property": "relaxed structure and formation energy", "method": {"name": "r²SCAN+U (U = 1 eV on Np)", "program": "dft", "known_error": "On 18 oxides and halides of Np and Pu in our tests, each left out of the fit of its elements' energies, it missed measured formation enthalpies by 0.04 eV per atom on average, but, partly against estimated enthalpies, it put some halides 0.05 to 0.27 too low."}, "notes": ["A learned potential took the relaxation's first steps, and DFT finished it. No distortion of lower symmetry was looked for, except any that an order of spins or orbitals brings, so the crystal may be unstable against one.", "The values with spin–orbit coupling rest on a further run, with no atom moved and the spins started along c. All the others leave it out.", "The hull is built from a list of measured and predicted phases of these elements, in the same method. Most of those were relaxed by a learned potential and then loosely by DFT, which in a few left the potential's cell as it was.", "The energies of the metals with a U, and of O₂, F₂ and Cl₂, each have a shift that is fitted to measured formation enthalpies.", "In our tests on halides, partly against estimated enthalpies, the method favoured trivalent Np too much, by up to 0.25 eV per atom, which bears on the energy above the hull.", "A label such as Br1 counts that element's sites, in the structure's order.", "Our list of phases has no other structure of this formula, so none was compared.", "The moments on neptunium are the spins alone, without the orbital moment, which opposes the spin and is usually as large or larger. The real moments on neptunium, and their order, may be quite different, or they may vanish.", "Neptunium has no stable isotope, so this crystal is radioactive.", "The formation energy isn't corrected for spin–orbit coupling.", "In our tests on NpO₂ and PuO₂, the gap in r²SCAN+U was 0.9 to 1.4 eV too narrow (against the measured gaps in McCleskey et al., J. Appl. Phys. 113, 013515, 2013).", "With spin–orbit coupling a gap in r²SCAN+U is usually too narrow, so it needn't be nearer the real one than the gap without.", "r²SCAN+U can choose the wrong magnetic order, or give one to a crystal that really has none."], "caution": "Some of these results are doubtful; see the notes after them.", "structure": {"cell": {"a": 7.581, "b": 8.485, "c": 12.949, "beta": 122.22}, "sites": [["Tl", "2a", 0, 0, 0], ["Ga", "4e", 0.2127, 0.0582, 0.7358], ["Np", "2d", 0.5, 0, 0.5], ["Br", "4e", 0.115, 0.1536, 0.4424], ["Br", "4e", 0.2723, 0.705, 0.4126], ["Br", "4e", 0.4449, 0.0785, 0.2649]], "relaxed_in": "r²SCAN+U (U = 1 eV on Np)", "before_relaxation": {"source": "a calculated one from the Alexandria database", "space_group": "P2_1/c", "cell": {"a": 7.653, "b": 8.757, "c": 13.336, "beta": 122.97}, "sites": [["Tl", "2a", 0, 0, 0], ["Ga", "4e", 0.1919, 0.0804, 0.7002], ["Np", "2d", 0.5, 0, 0.5], ["Br", "4e", 0.1371, 0.1595, 0.4636], ["Br", "4e", 0.226, 0.7386, 0.398], ["Br", "4e", 0.4238, 0.0903, 0.2703]]}}, "values": {"formation_energy_eV_per_atom": -1.172, "energy_above_hull_meV_per_atom": 106, "band_gap_eV": 2.69, "gap_is_direct": true, "least_direct_gap_eV": 2.69, "density_g_per_cm3": 5.0, "volume_Å3_per_atom": 35.23, "magnetic_order": "ferromagnetic", "kind_of_order_is_decided_in_this_method": false, "net_moment_μB_per_formula_unit": 4.0, "band_gap_with_spin_orbit_eV": 2.42, "dimensions_of_bonding": 3, "is_polar": false, "nearest_neighbours_Å": {"Ga–Br": 2.85, "Np–Br": 2.91, "Tl–Br": 3.26}, "neighbours": {"Tl": "6 Br (2 at 3.26, 2 at 3.33 and 2 at 3.35 Å) [TlBr₆ octahedron, angles 79 to 101°]", "Ga": "3 Br (1 at 2.85, 1 at 2.93 and 1 at 3.06 Å) [GaBr₃ trigonal pyramid; 2 more Br at 3.47 to 3.55 Å]", "Np": "6 Br (4 at 2.91 and 2 at 2.92 Å) [NpBr₆ octahedron, angles 86 to 94°]", "Br1": "1 Np at 2.91 Å, 1 Ga at 2.93 Å and 1 Tl at 3.26 Å", "Br2": "1 Np at 2.91 Å, 1 Ga at 3.06 Å and 1 Tl at 3.33 Å", "Br3": "1 Ga at 2.85 Å, 1 Np at 2.92 Å and 1 Tl at 3.35 Å"}, "lowest_mixture_of_other_formulas": [{"formula": "TlGaBr3", "space_group": "P2_1/c", "share_of_atoms": 0.5, "formation_energy_eV_per_atom": -0.975, "structure_is_from": "Alexandria"}, {"formula": "NpBr3", "space_group": "P6_3/m", "share_of_atoms": 0.4, "formation_energy_eV_per_atom": -1.975, "structure_is_from": "the Materials Project"}, {"formula": "Ga", "share_of_atoms": 0.1}], "energy_above_that_mixture_meV_per_atom": 106}, "notes_on_the_results": {"notes": ["The crystal's relaxation moved far from the starting structure.", "Through its 6 Br, Tl shares corners with 6 Ga and 6 Np. Through its 3 Br, Ga shares corners with 3 Tl and 3 Np. Through its 6 Br, Np shares corners with 6 Tl and 6 Ga.", "The formation energy is relative to hcp Tl, α-Ga, Np's fitted energy and solid Br₂.", "The magnetic order is undecided, since the lowest states are too close to rank with confidence. The spins lie 7.6 Å or more apart and hardly couple, so they would be paramagnetic at all but the lowest temperatures.", "Occupations of the f shells' natural orbitals, out of 1 for each spin, with U = 1 eV on Np: Np, majority 1.00 × 4, 0.04 × 2, 0.01 and minority 0.04, 0.03 × 2, 0.01 × 3, 0.00. These 5f orbitals are found without spin–orbit coupling, which would mix them, so the real states are combinations of them.", "The electrons with a U may settle in several states, and this is the lowest that a search found in this cell.", "The band gap is direct, at the zone-boundary point k = (0.5, 0, 0). Both edges of the gap belong to the majority spin. The conduction bands are as low at a point near k = (0.34, 0, 0.05), to within 0.01 eV. Here k is in the reciprocal axes of the conventional cell."]}, "run_times": {"relaxation_and_ground_state": ["The learned potential PET-OMat, first guess at the structure, which DFT may not use (20 atoms): 7 s on 4 vCPUs (Intel Xeon).", "r²SCAN+U single point, 5 runs (20 atoms, spin-polarised): from 54 s (8 k-points, light settings) to 4.5 min (12 k-points) on 4 vCPUs (Intel Xeon), summing to 14 min.", "r²SCAN+U single point, 8 runs (spin-polarised, light settings): from 35 s (20 atoms, 18 k-points) to 2.9 min (40 atoms, 9 k-points) on 16 vCPUs (Intel Xeon), summing to 12 min.", "r²SCAN+U single point, 2 runs (40 atoms, 30 k-points, spin-polarised): 8.1 to 9.1 min each on 32 vCPUs (Intel Xeon).", "r²SCAN+U search for the lowest filling of the orbitals, 2 runs (20 atoms, 4 k-points, spin-polarised, light settings): 2.6 to 12 min each on 4 vCPUs (Intel Xeon).", "r²SCAN+U relaxation, 5 runs (spin-polarised): from 8.2 min (20 atoms, 60 k-points, 2 steps) to 30 min (40 atoms, 32 k-points, 2 steps) on 16 vCPUs (Intel Xeon), summing to 76 min.", "r²SCAN+U relaxation, 2 runs (40 atoms, 30 k-points, spin-polarised, 2 steps): 14 to 16 min each on 32 vCPUs (Intel Xeon).", "r²SCAN+U single point with band energies, 4 runs (20 atoms, spin-polarised): from 57 s (12 k-points, bands at 17 k-points) to 3.5 min (64 k-points, bands at 44 k-points) on 16 vCPUs (Intel Xeon), summing to 10 min.", "r²SCAN+U+SOC single point with band energies (20 atoms, 12 k-points, bands at 17 k-points): 14 min on 16 vCPUs (Intel Xeon).", "r²SCAN+U+SOC single point with band energies (20 atoms, 12 k-points, with a search for the band edges over many further k-points): 18 min on 32 vCPUs (Intel Xeon).", "Together these used 66 vCPU-hours."]}}